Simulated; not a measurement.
{"formula": "CaTiSi2O7", "space_group": "C2", "property": "refractive index and optical absorption", "method": {"name": "r²SCAN by independent particles, moved to HSE06's gap, without excitons, local fields, phonons or spin–orbit coupling", "program": "dft", "known_error": "In our tests on 54 crystals with direct gaps over 1.2 eV, it missed the refractive index measured below the gap by 3% on average, while Abbe numbers were about a quarter too high, and absorption near the edge was often only half the measured."}, "notes": ["The onsets share the error of HSE06's gap. In our tests on 35 oxides of early transition metals to which it gave over 4 eV, HSE06's gap was always wider than the measured one, mostly an edge of absorption, by 1.0 eV on average.", "The remaining notes are on the crystal's structure and ground state.", "In a wide-gap oxide of Ti, V, Nb, Ta, Mo or W, the gap in r²SCAN is typically 0 to 15% below the measured edge of absorption, by our tests."], "values": {"refractive_index_at_long_wavelengths": 1.84, "electronic_permittivity": 3.39, "refractive_index_at_589_nm": 1.88, "refractive_index_at_589_nm_by_polarisation": {"along c": 1.85, "along b": 1.88, "perpendicular to the bc plane": 1.9}, "birefringence_at_long_wavelengths": 0.047, "birefringence_at_589_nm": 0.051, "abbe_number": 32, "onset_of_direct_absorption_at_1_per_μm_eV": 4.94, "onset_above_band_gap_eV": 0.07, "onset_of_direct_absorption_at_10_per_μm_eV": 5.16, "direct_absorption_at_589_nm_per_μm": 0, "efficiency_of_an_ideal_solar_cell_0.5_μm_thick_by_direct_absorption_percent": 0.0}, "structure": {"cell": {"a": 6.72, "b": 8.293, "c": 4.595, "beta": 100.71}, "sites": [["Ca", "2a", 0, 0, 0], ["Ti", "2a", 0, 0.602, 0], ["Si", "4c", 0.2143, 0.2764, 0.4229], ["O", "2b", 0, 0.2046, 0.5], ["O", "4c", 0.1246, 0.7859, 0.2725], ["O", "4c", 0.1714, 0.4449, 0.2384], ["O", "4c", 0.2207, 0.6378, 0.7932]], "relaxed_in": "r²SCAN", "starting_structure": "a calculated one from the Alexandria database"}, "ground_state": {"method": "r²SCAN", "program": "dft", "energy_above_hull_meV_per_atom": 29, "magnetic_order": "none"}, "notes_on_the_results": {"notes": ["Every transition is moved up by 1.35 eV, which makes the least direct gap 4.87 eV, as in HSE06. That is also its band gap.", "The transition across r²SCAN's least direct gap, at Γ, is weak: its Kane energy 2|p|²/m is 0.10 eV, as a mean over polarisations. The first transition at that point whose mean Kane energy is 1 eV or more lies 2.54 eV higher.", "Some polarisation reaches 1 per μm at 4.88 eV, and at 5.08 eV all of them do, a spread of 0.20 eV. The first polarisation lies at 10° from c and the last along b, 90° apart.", "Up to 12 eV, the mean ε₂, smoothed, has peaks of 3.8 at 5.5 eV and 2.9 at 6.4 eV."]}, "run_times": {"this_property": ["HSE06 single point with band energies (11 atoms, 48 k-points, bands at 5 k-points): 18 s on 16 vCPUs (AMD EPYC).", "r²SCAN single point with independent-particle optics, 2 runs (11 atoms, 144 k-points): 21 s (1 k-point for the optics, 29 empty bands) and 2.6 min (40 empty bands) on 4 vCPUs (AMD EPYC).", "Together these used 17 vCPU-minutes."]}}